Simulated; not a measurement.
{"formula": "EuIrGe3", "space_group": "I4mm", "property": "the elastic constants, and the bulk, shear and Young's moduli", "method": {"name": "small strains, starting from the crystal as relaxed in rVV10", "program": "VASP 6.6.1", "run_in": "rVV10", "as_run": ["VASP strained the relaxed crystal, in rVV10."], "in_general": "The cell is strained slightly along each independent direction, its atoms are relaxed, and the elastic constants are read from the stresses, in the ground state's own method and magnetic order. The moduli are Hill's means for a dense polycrystal at 0 K. They say how a perfect crystal gives at first, and nothing of when it yields or breaks. Our DFT code, VASP or ABINIT gives the forces and stresses, and our own scripts fit the constants to them. Outside our DFT code they also relax the atoms, and they correct VASP's stress for its cutoff."}, "notes": ["VASP strained the relaxed crystal, in rVV10."], "values": {"bulk_modulus_in_GPa": null, "shear_modulus_in_GPa": null, "Young's_modulus_in_GPa": null}, "structure": {"cell": {"a": 4.51, "c": 10.201}, "sites": [["Eu", "2a", 0, 0, 0], ["Ir", "2a", 0, 0, 0.3471], ["Ge", "2a", 0, 0, 0.5839], ["Ge", "4b", 0, 0.5, 0.242]], "relaxed_in": "rVV10", "starting_structure": "a calculated one from the Materials Project"}, "notes_on_the_results": {"notes": ["Stiffness: no result. A strained cell's calculation didn't finish."]}, "run_times": {"this_calculation": ["The learned potential PET-OMat, finite-difference Hessian to precondition DFT's relaxation, 5 runs (10 atoms): 8 to 9 s each on 4 vCPUs, summing to 41 s.", "VASP, rVV10 relaxation in a fixed cell for the elastic constants, 4 runs (10 atoms, 11×11×11 k-mesh, spin-polarised, 3 steps): 2.1 to 3.0 h each on 16 vCPUs, summing to 10 h.", "VASP, rVV10 relaxation in a fixed cell for the elastic constants, unfinished (10 atoms, 11×11×11 k-mesh, spin-polarised): 6.0 h on 16 vCPUs (AMD EPYC).", "Together these used 256 vCPU-hours."]}}